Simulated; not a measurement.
{"formula": "Mg2HgZnS4", "space_group": "I-42m", "property": "point defect", "of": {"defect": "Zn vacancy"}, "method": {"name": "r²SCAN supercell at one k-point, searched from several starting structures in PBEsol, corrected for its size, and set against HSE06's band edges", "program": "VASP 6.6.1, with our DFT code for the band edges and the permittivity, and pydefect 0.10.1 for the correction", "known_error": "This sort of defect wasn't checked systematically, but donors' levels deeper than 0.1 eV were 0.4 eV from measured ones on average, and anion vacancies' 0.6 eV, and localised holes were up to 0.8 eV too deep; formation energies were 0.5 eV off for Schottky and Frenkel pairs, nearly all in halides, and a like calculation of neutral oxygen vacancies was 0.8 eV off."}, "notes": ["Charges from +4 to −2 were calculated, in a supercell of 48 atoms whose images lie 10.6 Å apart. There, at one mean-value k-point, away from Γ, VASP relaxed 39 defect structures with PBEsol, and then, with r²SCAN, the best at each charge that the defect held. A relaxation stops, often at its first step in the second functional, once it is predicted to gain under 4 meV more in the first or 8 meV in the second, and that gain is counted. One that runs out of steps may have up to 50 meV left. The size correction (after Kumagai and Oba) uses a static permittivity of 9.2 to 9.3 by axis.", "At a charge of 0 or above, the vacancy's holes can bond the anions around it in many ways. So further starting structures brought those anions together, or moved one towards the empty site. The most promising new structures, if any, were also relaxed in r²SCAN, and count where it finds them clearly lower. A still lower one isn't ruled out.", "The remaining notes are on the crystal's structure and ground state.", "The gap in r²SCAN is typically 20 to 30% too narrow, by our tests."], "caution": "Some of these results are doubtful; see the notes after them.", "structure": {"cell": {"a": 5.691, "c": 11.155}, "sites": [["Mg", "4d", 0, 0.5, 0.25], ["Hg", "2a", 0, 0, 0], ["Zn", "2b", 0, 0, 0.5], ["S", "8i", 0.2326, 0.2326, 0.374]], "relaxed_in": "r²SCAN", "starting_structure": "a calculated one from the Alexandria database"}, "values": {"host_band_gap_eV": 2.79, "stable_charges": [2, 0, -1, -2], "further_charges_may_be_stable": true, "transition_levels": [{"charges": "+2/0", "above_valence_band_eV": 0.85, "below_conduction_band_eV": 1.94}, {"charges": "0/-1", "above_valence_band_eV": 1.4, "below_conduction_band_eV": 1.39}, {"charges": "-1/-2", "above_valence_band_eV": 1.46, "below_conduction_band_eV": 1.33, "kind": "hole localised at the defect"}], "formation_energy_with_fermi_level_at_valence_band_top_eV": {"+4": 0.57, "+3": 0.72, "+2": 0.54, "0": 2.24, "-1": 3.63, "-2": 5.09}, "formation_energy_with_fermi_level_in_mid_gap_eV": 2.24, "growth_for_these_energies": {"favours_the_defect": "most", "chemical_potentials_from_elements_at_0_K_eV": {"Zn": -1.96}, "in_equilibrium_with": ["the phases into which the crystal would decompose, in its place", "elemental S", "solid ZnS from the Materials Project"]}, "opposite_growth": {"chemical_potentials_from_elements_at_0_K_eV": {"Zn": -1.48}, "in_equilibrium_with": ["the phases into which the crystal would decompose, in its place", "elemental Hg", "solid HgS from the Materials Project", "solid ZnS from the Materials Project"], "adds_to_formation_energy_eV": 0.48}, "unpaired_electrons": {"+2": 0, "0": 0, "-1": 1, "-2": 0}, "capture_of_a_carrier": {"charge_before": -1, "captures": "electron", "zero_phonon_line_eV": 1.33, "relaxation_energy_eV": 0.56, "mean_phonon_energy_meV": 26, "huang_rhys_factor": 21.7, "classical_barrier_to_nonradiative_capture_eV": 0.27, "emission_peak_if_radiative_eV": 0.78, "emission_width_at_300_K_eV": 0.42}}, "ground_state": {"method": "r²SCAN", "program": "our DFT code", "energy_above_hull_meV_per_atom": 29, "magnetic_order": "none"}, "notes_on_the_results": {"notes": ["Aligned by the mean electrostatic potential, HSE06's valence-band top lies 0.43 eV below r²SCAN's, and its conduction-band bottom 0.18 eV above r²SCAN's, whose gap is 2.18 eV with the supercell's settings. These values leave out spin–orbit coupling, which hardly changes the ground state's gap. Unless it is said below, a deep level stays put while those edges move, so its depth changes by that edge's shift.", "The level (+2/0) takes more than one electron at once, and there the charge +1 lies at most 0.85 eV higher (which is what a free hole adds to the charge of 0), so the size of any negative U isn't known. At the level (−1/−2) the hole is localised on a single S (one with 1 Hg and 2 Mg neighbours). Its energy is taken from the orbital that it empties, in the distorted cell with that orbital filled, since r²SCAN would spread it out, and moves with the valence-band top from r²SCAN to HSE06.", "At a charge of −2, its 4 nearest S (at first 2.34 Å away) move about 0.05 Å inwards. At a charge of 0, its 4 nearest S (at first 2.34 Å away) move by up to 0.4 Å inwards, and two S have formed a bond of 2.11 Å. At a charge of +2, its 4 nearest S (at first 2.34 Å away) move about 0.45 Å inwards, and 4 atoms have between them formed 2 S–S bonds of 2.11 Å. At a charge of −1 the defect has the localised hole. 71% of its orbital is on one S. The S's 2 bonds to Mg, of 2.39 Å, lengthen by 0.08 Å, and its bond to Hg, of 2.46 Å, lengthens by 0.14 Å. The S moves 0.39 Å relative to those neighbours.", "At a charge of +4 it or the atoms near it can rearrange, but the best such structure that was found misses being stable by 0.02 eV where it comes nearest: one S atom nearby moves 2.0 Å, into the empty site, and then has 2 S at 2.01 to 2.09 Å, while one other S atom moves 1.8 Å towards the site, and 4 atoms have between them formed 3 S–S bonds of 2.01 to 2.10 Å.", "These energies put the crystal 29 meV per atom above its competing phases of other formulas, which is within the functional's error, so it is taken as level with them, which narrows the chemical potentials' range or fixes them.", "At a charge of −1 the defect can capture an electron from the conduction-band bottom, which frees 1.33 eV. The atoms then move, by 6.1 amu^½ Å in mass-weighted distance, and give 0.56 eV to phonons, so the emission peaks at 0.78 eV. Of that relaxation, 0.16 eV is the correction for the cell's size, mostly for the ions' polarisation beyond it. The motion and its forces are only those within the cell. By the forces that set off that motion, the phonons' mean energy is 26 meV, and so the Huang–Rhys factor is 22. That makes the band 0.28 eV wide at half its height in the cold, and 0.42 eV at 300 K. The two states' parabolas cross 0.27 eV up, which is the classical barrier to capture without light. Any error in HSE06's gap passes into these energies. Stiff modes rule the phonons' mean energy, so the Huang–Rhys factor is a lower bound. In our tests in GaN, this method's emission peaks were 0.15 to 0.9 eV too low.", "With the Fermi level at the valence-band top, Mg on Zn's site and a distant vacancy of Mg together cost 0.8 eV less, so there this vacancy may turn into such a pair.", "With the Fermi level less than 0.25 eV below the conduction-band bottom its energy is below zero, so it would form until it had pushed the Fermi level back.", "The size correction reaches 2.5 eV, so the energy at a charge of +4 is less sure. The charge −1 is stable by only 0.03 eV, which is within this method's error, so it may not be stable at all. Only the nearest neighbours are listed, so longer bonds may be left out. HSE06 often makes so wide a gap too narrow, by a few tenths of an eV or, in the widest, by over 2 eV, so levels may lie further from one edge or both than is given, and one just inside the true gap may be missed. The edges' error also passes into the formation energies of charged states, and of those with a shallow or localised carrier."]}, "run_times": {"this_property": ["Our DFT code, r²SCAN single point (8 atoms, 75 k-points): 4 s on 4 vCPUs (AMD EPYC).", "Our DFT code, HSE06 single point (8 atoms, 75 k-points): 25 s on 16 vCPUs (AMD EPYC).", "Our DFT code, r²SCAN single point with band energies (8 atoms, 5×5×5 k-mesh, bands at 4 k-points): 6 s on 4 vCPUs (AMD EPYC).", "Our DFT code, r²SCAN DFPT Γ-point phonons, permittivity and Born charges with their ground state (8 atoms, 75 k-points, further k-points of its own for the field's response): 23 s on 16 vCPUs (AMD EPYC).", "pydefect, finite-size charge corrections, 44 runs: 2 to 4 s each on 4 vCPUs, summing to 2.0 min.", "Its runs, timed or not, include those on the perfect crystal, and any on an element, but not those behind its hull of competing phases."]}}